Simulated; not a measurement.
{"formula": "Nb0.25W0.75S2", "space_group": "R3m", "property": "random alloy", "of": {"alloy": "Nb1-xWxS2", "x": 0.75}, "method": {"name": "r²SCAN+rVV10 on a special quasirandom cell of 60 atoms, at 0 K and without the entropy of mixing", "program": "The DFT code, and icet 4.0 for the arrangement", "known_error": "We have no test on such alloys, and in our tests on eight alloys of two metals, the mixing energy missed the measured or fitted one by 17 meV per atom on average, and by 48 in Cu–Au."}, "notes": ["The distances are means over each shared site's 6 nearest atoms.", "The formation energy is relative to bcc Nb, bcc W and orthorhombic S₈."], "structure": {"cell": {"a": 3.223, "c": 18.297}, "sites": [[{"Nb": 0.25, "W": 0.75}, "3a", 0, 0, 0], ["S", "3a", 0, 0, 0.2488], ["S", "3a", 0, 0, 0.4179]], "relaxed_in": "r²SCAN+rVV10", "starting_structure": "one between the relaxed NbS2 and WS2, both begun in the structure of NbS2, which is a calculated one from the Materials Project"}, "values": {"mixing_energy_meV_per_atom": 2.2, "interaction_parameter_eV_per_shared_site": 0.036, "formation_energy_eV_per_atom": -0.99, "net_spin_moment_μB_per_atom": 0.0, "density_g_per_cm3": 6.82, "volume_Å3_per_atom": 18.29, "volume_above_vegards_law_percent": -1.2, "mean_nearest_neighbour_distances_Å": {"Nb–S": 2.46, "W–S": 2.41}}, "ground_state": {"method": "r²SCAN+rVV10", "program": "dft", "energy_above_hull_meV_per_atom": 2}, "notes_on_the_results": {"notes": ["The cell has no gap in r²SCAN+rVV10, so HSE06 wasn't run.", "By a learned potential, NbS2 would distort in this structure and gain 1 meV per atom. Its energy and volume leave that out, while the alloy's cell was free to distort, so the mixing energy may be too low, and the departure from Vegard's law may be the distortion's.", "The mixing energy takes the end members on the cell's own k-points, and would be 2.2 meV per atom with them on their usual meshes. In our tests on small cells of metals, the k-points left errors of up to 4 meV per atom in the mixing energy.", "The cell's spins were started in the antiferromagnetic order that was found for NbS2. No other start was tried, so a lower state may exist, and a real alloy's spins may be disordered. The mixing energy is taken from each end member's own lowest state, which for WS2 has no moments.", "The cell ended with next to no moment.", "The structure is the supercell's average, in NbS2's symmetry, and the atoms lie up to 0.08 Å from its sites. A learned potential took the relaxation's first steps, and DFT finished it.", "Another structure of this formula, one from the Materials Project in space group Pmm2, lies 8 meV per atom above the crystal."]}, "run_times": {"this_property": ["r²SCAN+rVV10 single point, 7 runs: from 4 s (3 atoms, 196 k-points, spin-polarised) to 38 s (12 atoms, 400 k-points, spin-polarised, light settings) on 4 vCPUs, summing to 75 s.", "r²SCAN+rVV10 single point, 6 runs (spin-polarised, light settings): from 6 s (6 atoms, 432 k-points) to 16 s (12 atoms, 216 k-points) on 16 vCPUs (AMD EPYC), summing to 61 s.", "r²SCAN+rVV10 relaxation, 2 runs (3 atoms, spin-polarised): 22 s (722 k-points, 7 steps) and 51 s (4,000 k-points, 4 steps) on 4 vCPUs (Intel Xeon).", "r²SCAN+rVV10 relaxation, 2 runs (spin-polarised): 18 s (12 atoms, 80 k-points, 7 steps) and 27 s (3 atoms, 4,800 k-points, 4 steps) on 16 vCPUs (Intel Xeon).", "r²SCAN+rVV10 relaxation (12 atoms, 1,200 k-points, spin-polarised, 2 steps): 5 s on one H100 GPU.", "r²SCAN+rVV10 single point with band energies, 3 runs (12 atoms, 1,200 k-points, spin-polarised): from 5 s (bands at 31 k-points) to 6 s (bands at 170 k-points) on one H100 GPU, summing to 16 s.", "The learned potential PET-MAD, first guess at the structure, which DFT may not use (3 atoms): 15 s on 4 vCPUs (AMD EPYC).", "r²SCAN+rVV10 single point, 2 runs (3 atoms, 196 k-points, spin-polarised): 5 to 6 s each on 4 vCPUs (AMD EPYC).", "r²SCAN+rVV10 single point, 4 runs: from 5 s (3 atoms, 2,000 k-points) to 2.0 min (60 atoms, 100 k-points) on 16 vCPUs (AMD EPYC), summing to 4.0 min.", "r²SCAN+rVV10 relaxation, 4 runs (3 atoms): from 7 s (196 k-points, 5 steps) to 9 s (196 k-points, 7 steps) on 4 vCPUs (AMD EPYC), summing to 31 s.", "r²SCAN+rVV10 relaxation, 2 runs (60 atoms, 3×3×3 k-mesh, spin-polarised, 4 steps): 2.8 to 4.7 min each on 16 vCPUs (AMD EPYC).", "r²SCAN+rVV10 single point with band energies, 2 runs (3 atoms, 196 k-points): 4 s (bands at 37 k-points) and 7 s (bands at 151 k-points) on 4 vCPUs (AMD EPYC).", "The learned potential PET-OMat, relaxations of the shaken end members, with the choice of their supercell (60 atoms): 1.9 min on 4 vCPUs (AMD EPYC).", "icet and the learned potential PET-OMat, search for a special quasirandom structure, and its relaxation to start DFT from (60 atoms): 76 s on 4 vCPUs (AMD EPYC).", "r²SCAN+rVV10 relaxation, unconverged (60 atoms, 3×3×3 k-mesh, spin-polarised, 6 steps): 6.9 min on 16 vCPUs (Intel Xeon).", "Together these used 5.8 vCPU-hours and 21 s of an H100.", "Its runs, timed or not, include those on its pure end members."]}}